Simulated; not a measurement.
{"formula": "Co2PdSe4", "space_group": "Fd-3m", "property": "band gap", "method": {"name": "HSE06, without phonons or spin–orbit coupling", "program": "dft", "known_error": "In our tests HSE06 closed several narrow gaps, of up to 0.3 eV, and an optical one of 0.75 eV. A zero can also be false where the real crystal has a lower symmetry."}, "notes": ["The calculation keeps the crystal's symmetry, so it could miss a gap that needs orbitals or charges to order, or atoms to pair."], "caution": "The crystal's structure or ground state is in some doubt; see the notes after the results.", "values": {"band_gap_eV": 0.0}, "structure": {"origin_choice": 2, "cell": {"a": 10.06}, "sites": [["Co", "16c", 0, 0, 0], ["Pd", "8b", 0.375, 0.375, 0.375], ["Se", "32e", 0.2353, 0.2353, 0.2353]], "relaxed_in": "r²SCAN", "starting_structure": "a calculated one from the Alexandria database"}, "ground_state": {"method": "r²SCAN", "program": "dft", "energy_above_hull_meV_per_atom": 8, "band_gap_eV": 0.0, "magnetic_order": "none"}, "notes_on_the_results": {"notes": ["The remaining notes are on the crystal's structure and ground state.", "Learned potentials relaxed some other structures of this formula and put them higher, and DFT didn't calculate them, so one may still be lower."]}, "run_times": {"this_property": ["HSE06 single point with band energies (14 atoms, 4×4×4 k-mesh, bands at 3 k-points): 60 s on 16 vCPUs (AMD EPYC).", "HSE06 single point (14 atoms, 4×4×4 k-mesh): 22 s on 16 vCPUs (AMD EPYC 9R45).", "Together these used 22 vCPU-minutes."]}}